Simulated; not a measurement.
{"film": "amorphous In–Ga–Zn oxide (In:Ga:Zn = 2:1:3)", "defect": "an oxygen vacancy", "method": "Plane-wave PAW DFT in VASP 6.6.1, with the potentials In_d, Ga_d_GW, Zn, O and H, at 450 eV, in a periodic amorphous cell of about 72 metal atoms, made self-consistent at the one k-point (¼, ¼, ¼). Each run begins with a rough one in PBEsol, which in a charged cell gives a BRMIX warning, as it starts from neutral atoms. Every run is a single point at a structure that r²SCAN relaxed in our DFT code, in a cell that a learned potential had quenched. A defect's structure is a minimum from a search about one site. It needn't be the lowest there, nor its charge the stable one. The cell has one defect for about 100 O, and a uniform background cancels any charge. Its O are matched to the perfect film's by the least movement, which also names any vacant site, and a distance from the defect is from the nearest of that site and its H. r²SCAN and LAK are meta-GGAs, and HSE06 is a screened hybrid. A quadrupole coupling, as NMR sees it, is C_Q = eQV_zz/h, where V_zz is the largest principal value in size of the electric field gradient at the nucleus, with the atoms at rest and no spin. η is that tensor's asymmetry, from 0 to 1, and near 1 the sign of C_Q means little. Q is 2.85783 for ²H, −25.58 for ¹⁷O, 772 for ¹¹⁵In, 107 for ⁷¹Ga and 122 for ⁶⁷Zn, in mb (Pyykkö, Mol. Phys. 116, 1328, 2018), the last good to 8%. The cores are frozen, so their polarisation is left out. The atoms described are any H, any hydroxyl's O, the nearest metal to any H on metal and, where electrons are trapped, the nearby metal or pair of metals whose spheres gain most s electrons in r²SCAN. Beside an H, those must also match the metals that hold the electrons in our DFT code. If that leaves no O or no metal, the most changed one is added, which is that within 4 Å whose 1s level the defect moves most, up or down. In, Ga and Zn count as bonded to O within 2.65, 2.35 and 2.5 Å, and to H within 2.45, 2.2 and 2.25, and H to O within 1.3.", "film's_making": "The film is modelled by 7 cubic, periodic and stoichiometric cells of 162 atoms, with no surface and no hydrogen of their own. A learned potential cooled each from a melt, at 10 K/ps from 1,900 to 700 K, at no pressure. 3 more of this film's cells were dropped for beginning to crystallise. r²SCAN relaxed the cells to zero pressure, though a cube keeps a shear stress of about 1 GPa, and aged them: it put a vacancy (neutral, and +2) or a proton at each O, or a hydride beside each metal atom, relaxed, undid that and relaxed again, and kept any form that was over 0.04 eV lower with no O–O or metal–metal bond. A wider search can still find lower ones. A sputtered or ALD film isn't made so, and its structure may differ.", "known_errors": "Against PySCF's r²SCAN with all electrons in 11 small molecules, the gradients at In, Ga and Zn were on average 10 to 12% too small with the usual potentials, and 2 to 4% with semicore ones, which free the next s and p shells. With either they were about 4% too small at O, and 3% too large at H. In four cells of amorphous InGaZnO₄, semicore potentials raised In's by 10%, Ga's by 9% and Zn's by 4%. No value here is corrected for that. In five defects' cells with the usual potentials, a cutoff of 600 eV or four k-points moved an element's in r²SCAN by under 1% on average. No larger cell was tried, and no second code has repeated a film.", "lab_check": "Against seven measured couplings of Zn, Ga and O in crystalline oxides and hydroxides, r²SCAN's median miss was 20%, which misses our bar of 15%, LAK's 20% and HSE06's 18%. r²SCAN's were 20 to 26% too small at three Ga, 43% at the one Zn, and up to 17% too large at three O. With semicore potentials, which we tried afterwards, its median miss was 18%. We found none at In or H, or in a film.", "series": "Quadrupole couplings: oxygen vacancies in amorphous In–Ga–Zn oxide (In:Ga:Zn = 2:1:3)", "cell": {"name": "cell 1, site 112", "atoms_with_no_defect": "In24 Ga12 Zn36 O90", "side_Å": 12.56, "film's_density_g/cm³": 6.06}, "charge": "+2", "metals_about_the_vacant_site_in_the_perfect_film": "In2GaZn", "atoms_within_4_Å_of_the_defect_or_described_below,_by_their_numbers_in_this_cell,_xyz_in_Å": "the vacant site: 0.00 0.00 0.00; O 129: 0.00 -0.93 1.49; In 3: 0.17 -2.13 -0.27; Ga 34: -1.30 0.29 1.84; O 98: -1.22 -1.27 -1.49; In 9: -1.51 0.90 -1.52; O 150: -2.29 1.06 0.48; O 100: 2.13 -1.07 -1.26; Zn 54: 2.80 0.65 -0.53; O 157: 0.19 0.65 -2.95; O 95: -0.48 1.70 2.66; O 133: -0.48 2.92 -1.34; Zn 44: 1.97 0.64 2.71; Ga 30: 1.87 -0.11 -2.87; O 148: 3.07 1.18 1.23; Zn 36: 1.25 2.54 -2.17; Zn 68: 0.78 -1.88 3.05; O 80: 1.52 -3.28 0.84; Ga 33: -2.95 -1.90 -1.67; O 144: 2.80 1.47 -2.32", "about_this_form": ["The film doesn't go back once this defect is undone, so its changes include a lasting rearrangement."], "nuclei": [{"nucleus": "¹⁷O of atom 144", "is": "the most changed O within 4 Å", "neighbours_(and_how_many_O_each_metal_has)": "Zn at 1.89 Å (5 O), Ga at 1.92 Å (4 O), Zn at 1.97 Å (4 O), In at 2.45 Å (6 O)", "from_the_defect_Å": 3.93, "in_the_perfect_film": "Ga at 1.85 Å (4 O), Zn at 1.87 Å (4 O), In at 2.21 Å (5 O)", "moved_from_there_Å": 0.24, "in_the_perfect_film_in_r²SCAN": {"C_Q_MHz": 4.41, "η": 0.54}, "C_Q_MHz": {"r²SCAN": -1.77, "LAK": -1.73, "HSE06": -1.85}, "η": {"r²SCAN": 0.58, "LAK": 0.56, "HSE06": 0.6}}, {"nucleus": "⁶⁷Zn of atom 44", "is": "the most changed metal within 4 Å", "neighbours": "O at 1.92, 1.99 and 2.00 Å; nearest metal Zn at 2.80 Å", "from_the_defect_Å": 3.41, "in_the_perfect_film": "O at 1.95, 1.96, 1.98 and 2.02 Å; nearest metal Zn at 2.88 Å", "moved_from_there_Å": 0.18, "in_the_perfect_film_in_r²SCAN": {"C_Q_MHz": 18.7, "η": 0.65}, "C_Q_MHz": {"r²SCAN": 33.5, "LAK": 34.3, "HSE06": 33.9}, "η": {"r²SCAN": 0.24, "LAK": 0.25, "HSE06": 0.26}}], "other_atoms_within_4_Å": {"columns": "the atom (and its neighbours), its distance from the defect in Å, C_Q in MHz in the perfect film in r²SCAN, the same here in r²SCAN, LAK and HSE06, and η here in r²SCAN", "rows": ["O 129 (InGaZn, was InGaZn2) 1.76 1.31 3.94 3.58 4.17 0.38", "In 3 (6 O) 2.15 226 325 323 340 0.88", "Ga 34 (4 O, was 5 O) 2.27 18.6 -12.0 -12.1 -12.7 0.97", "O 98 (In2Ga) 2.31 4.20 4.36 4.00 4.63 0.52", "In 9 (6 O, was 5 O) 2.33 223 192 189 204 0.52", "O 150 (InGaZn, was GaZn2) 2.57 -1.99 5.15 4.86 5.40 0.52", "O 100 (In2GaZn, was InGaZn) 2.69 2.87 1.47 1.34 1.64 0.66", "Zn 54 (4 O, was 3 O) 2.93 53.8 -28.2 -28.3 -29.7 0.76", "O 157 (In2GaZn, was In2Ga) 3.03 -5.09 -4.36 -4.18 -4.52 0.94", "O 95 (InGaZn) 3.19 4.64 3.69 3.43 3.85 0.42", "O 133 (In2GaZn) 3.25 1.64 1.71 1.65 1.81 0.69", "Ga 30 (4 O) 3.43 -5.2 -17.5 -17.8 -18.4 0.91", "O 148 (InZn3) 3.51 2.28 -1.79 -1.69 -1.83 0.35", "Zn 36 (5 O, was 4 O) 3.57 -33.7 -32.5 -32.9 -34.0 0.39", "Zn 68 (4 O) 3.66 13.4 18.2 18.5 18.5 0.70", "O 80 (In2Ga2) 3.72 1.37 -1.66 -1.57 -1.76 0.86", "Ga 33 (4 O) 3.89 -19.6 21.6 21.5 22.3 0.62"]}, "run_times": ["r²SCAN ground state, with core levels and field gradients, in VASP, 2 runs (161 to 162 atoms): 494 to 709 s each on 16 vCPUs (AMD EPYC, Intel Xeon).", "LAK ground state, with core levels and field gradients, in VASP (161 atoms): 472 s on 16 vCPUs (AMD EPYC).", "HSE06 ground state, with core levels and field gradients, in VASP (161 atoms): 3,930 s on 16 vCPUs (AMD EPYC)."]}